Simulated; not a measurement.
{"material": "amorphous SiO₂/largely crystalline HfO₂ with an oxide layer of 50% Mg and 50% Sr, at 10.9×10¹⁴ cations/cm²", "family": "thinner and thicker dipole layers between amorphous silica and largely crystalline hafnia", "design": {"dopant": "Mg", "codopant": "Sr", "share": 50, "cations": 12}, "added_cations_1e14_per_cm2": {"Mg": 5.44, "Sr": 5.44}, "method": "Learned potentials made this structure. NEP89 quenched the two films, and PET-MAD relaxed them, and then, with every mass set to 25 u, melted the middle of the stack at 5000 K, held it at 3200 K for 4.5 ps, cooled it to 1400 K in 9 ps and then to 100 K, and relaxed it. r²SCAN at 500 eV (PAW, Γ point, dipole correction) then relaxed it for up to 12 steps, towards 0.12 eV/Å. Atoms tagged 0 stayed where the potentials put them, and those tagged 2 moved as one body. The undoped stacks' and crystalline oxides' values were calculated beforehand in the DFT code, with the same PAW files. A threshold shift is the vacuum step of a blank, which is the same stack with a layer of HfO₂, less this stack's. The blank's layer has as many cations as this one. What HSE06 adds to the blank is taken from a blank with eight. No cell was tested for whether bonds still join the silica to the hafnia.", "check_against_measurements": "At this dose the method failed its check. With La, Al and Y, mean shifts from the blank were 0.37 V off, where predicting no shift gives 0.29, though the three came out in the measured order. From the stack with no layer, which wasn't the check's zero, they were 0.20 V off. The measured values were interpolated or scaled from other doses, and the other elements and quantities are unchecked at this one. Measured with Mg alone, in other stacks: −0.2 V (Ritzenthaler et al., ICICDT 2015) and −0.5 V (Sato et al., VLSI Symposium 2008), both at unknown doses. Measured with Sr alone, in other stacks: the most negative of five caps of unknown dose (Kirsch et al., Applied Physics Letters, 2008), whose shifts were 0.25 to 0.6 V in size (Sivasubramani et al., VLSI Symposium 2007).", "limits": "There is no silicon channel, gate metal or fixed charge, and the layer was put at the interface by hand. The potentials have no explicit long-range electrostatics. PET-MAD's energies favour large dipoles more than r²SCAN's do, so it probably exaggerates differences between layers. The slab's free faces can set its gap. The melt's height is fixed by an assumed volume for each oxide, which the added thickness mostly repeats.", "note": "This is one small glass. Its step scatters from glass to glass by 0.6 to 1.2 V, depending on the layer, so only the mean of many is a prediction. A state's shares are as the DFT code divides it among the atoms, and another division would give other shares.", "zero_of_the_shifts": "The blank only adds HfO₂ to HfO₂, which should shift nothing, yet its vacuum step lies 0.41 ± 0.05 V from that of the stack with no layer, for an unknown cause. So the zero of these shifts is unsure by about that much, and those from the blank were mostly more negative than the measured ones.", "threshold_shift_of_all_cells_V": {"mean": -1.234, "standard_error": 0.091, "cells": 128, "mean_from_the_stack_with_no_layer": -0.824}, "r2SCAN": {"vacuum_step_hafnia_less_silica_eV": -0.212, "slab_gap_eV": 3.723, "highest_filled_state_shares": {"O": 0.93, "Si": 0.0, "Hf": 0.0, "Sr": 0.04, "Mg": 0.02}, "lowest_empty_state_shares": {"O": 0.68, "Si": 0.16, "Hf": 0.02, "Sr": 0.08, "Mg": 0.06}, "threshold_shift_V": -1.765, "largest_force_left_eV_per_angstrom": 0.113, "dopants": {"Mg": {"effective_coordination_number": 4.07, "oxygen_bond_angstrom": 1.991, "share_of_its_oxygens_on_Si": 0.27, "share_of_its_oxygens_on_Hf": 0.64}, "Sr": {"effective_coordination_number": 4.75, "oxygen_bond_angstrom": 2.523, "share_of_its_oxygens_on_Si": 0.32, "share_of_its_oxygens_on_Hf": 0.6}}, "Si_O_Si_bridges": 44, "oxygens_on_one_Si": 8, "O_O_bonds": 0}, "structure_from_the_learned_potentials": {"cell_angstrom": [10.5, 10.5, 30.0], "elements": "O O Si O Si O O O O O Si Si O O O O O O O Si O O Si O O O O O Si O O O O Si O Si O Si O O Si O O O Si O O O Si O Si Si Si Si Si O O O O O O O O O Si Si Si Si O Si O Si Hf O O O Hf Hf O O O O O O Hf Hf O O O O O O O O O O O O O O O Hf Hf O O Hf Hf O O Hf Hf O O O Hf O O Hf Hf Hf O Hf O O O O O Hf O O Hf Hf O Hf O O O O Hf Hf O O Hf Hf Sr Mg O O O Mg Mg O O Mg Sr Sr O Mg O O O Mg O O Sr Sr Sr O", "tags": "000100110111100000111011001101010000010101100100101111111100111110000000112212212121222121111221222222112111122221221122112121122211211112121112111111111111111111111111", "positions_angstrom": [[3.497, 2.172, 6.445], [4.709, 10.22, 8.772], [0.591, 2.062, 8.807], [7.418, 2.507, 9.648], [2.102, 1.363, 6.455], [1.678, 7.81, 5.347], [0.443, 2.198, 10.419], [2.482, 6.042, 14.586], [9.574, 1.588, 8.463], [8.658, 0.21, 10.559], [6.918, 4.016, 9.917], [9.439, 5.238, 11.556], [5.057, 4.979, 13.113], [1.025, 2.388, 5.79], [9.637, 4.157, 6.538], [4.038, 8.484, 5.999], [7.383, 0.137, 8.414], [5.687, 0.768, 6.605], [4.788, 8.555, 10.813], [4.474, 4.798, 11.657], [10.117, 6.172, 10.444], [10.448, 8.305, 9.08], [4.554, 1.028, 9.765], [8.103, 4.604, 10.872], [1.365, 6.654, 7.728], [8.922, 6.267, 8.159], [8.182, 8.033, 10.108], [2.356, 7.858, 9.999], [2.509, 8.99, 6.105], [0.334, 7.417, 14.184], [2.26, 10.498, 5.58], [3.05, 3.948, 11.719], [4.19, 7.248, 8.376], [8.236, 1.189, 9.282], [9.948, 6.637, 5.812], [6.011, 10.142, 7.746], [7.526, 5.428, 6.118], [3.935, 7.468, 9.98], [5.747, 3.474, 6.52], [3.198, 1.486, 10.539], [4.978, 2.168, 7.06], [8.989, 6.129, 12.809], [0.093, 4.199, 12.116], [4.911, 2.234, 8.703], [9.001, 5.64, 6.667], [4.932, 9.64, 13.301], [5.216, 6.1, 6.48], [1.629, 1.094, 8.004], [0.061, 2.488, 11.996], [0.963, 3.523, 8.167], [1.546, 7.19, 15.3], [9.365, 7.17, 9.408], [5.482, 9.631, 11.814], [3.018, 2.308, 11.968], [9.404, 7.572, 13.47], [4.182, 6.072, 10.73], [5.608, 3.875, 10.87], [1.53, 2.045, 12.639], [6.573, 4.87, 8.573], [2.074, 9.091, 7.658], [7.046, 9.256, 12.087], [5.553, 0.59, 11.004], [9.265, 2.081, 12.793], [4.096, 1.934, 13.05], [8.41, 9.237, 11.209], [6.244, 4.941, 6.966], [4.938, 7.596, 7.008], [1.471, 7.997, 8.653], [6.199, 8.6, 7.28], [1.042, 6.544, 6.129], [1.518, 5.007, 5.845], [0.704, 3.779, 6.565], [9.781, 9.053, 20.461], [4.713, 2.765, 20.664], [6.31, 6.515, 22.838], [9.81, 3.992, 22.648], [6.313, 4.037, 20.549], [8.06, 5.399, 23.13], [8.056, 9.278, 24.583], [8.112, 10.415, 21.002], [6.31, 3.99, 22.646], [7.862, 2.794, 20.477], [2.81, 6.514, 22.839], [9.832, 5.183, 18.924], [4.56, 5.4, 23.13], [1.058, 0.152, 23.115], [8.063, 6.84, 24.65], [6.598, 4.921, 18.716], [9.809, 1.271, 22.83], [4.338, 10.371, 16.559], [7.837, 7.957, 20.347], [9.674, 10.324, 18.892], [4.568, 5.246, 21.006], [4.557, 9.279, 24.587], [4.56, 6.839, 24.653], [1.056, 4.812, 20.984], [6.307, 9.243, 22.634], [4.558, 4.026, 24.599], [9.81, 6.517, 22.828], [4.558, 1.584, 24.644], [9.81, 9.246, 22.632], [6.311, 7.989, 24.22], [6.363, 3.692, 16.886], [4.551, 10.44, 21.05], [2.81, 9.24, 22.633], [8.212, 6.425, 19.067], [9.668, 3.918, 20.494], [10.197, 2.418, 19.332], [7.664, 2.074, 17.535], [1.059, 5.4, 23.128], [9.81, 7.987, 24.215], [1.06, 4.026, 24.6], [1.059, 1.583, 24.646], [1.236, 0.57, 17.108], [2.81, 7.989, 24.22], [2.809, 1.266, 22.828], [7.746, 4.522, 15.724], [4.343, 1.274, 19.422], [9.81, 2.733, 24.228], [6.309, 2.732, 24.226], [2.496, 2.408, 19.385], [0.972, 0.929, 19.026], [8.058, 4.025, 24.602], [7.527, 7.199, 17.428], [2.808, 3.99, 22.644], [2.61, 7.956, 18.452], [2.634, 5.176, 18.801], [4.558, 0.15, 23.114], [1.055, 6.838, 24.65], [6.309, 1.267, 22.832], [6.134, 0.714, 16.804], [2.94, 4.111, 20.487], [8.059, 1.584, 24.648], [2.918, 8.838, 20.406], [0.962, 10.372, 20.89], [4.754, 4.797, 16.372], [1.174, 7.755, 20.565], [1.058, 9.278, 24.586], [1.126, 6.592, 18.775], [8.059, 0.153, 23.114], [8.048, 5.286, 20.978], [4.942, 2.376, 17.892], [6.312, 9.304, 20.528], [2.809, 2.732, 24.224], [6.445, 2.64, 13.203], [6.4, 8.842, 14.548], [0.872, 6.703, 16.71], [1.116, 3.449, 15.243], [2.877, 10.372, 19.085], [2.659, 9.561, 17.222], [7.352, 6.434, 15.627], [9.848, 7.722, 18.843], [6.177, 0.145, 18.961], [4.466, 5.877, 14.726], [2.762, 3.495, 16.941], [4.844, 6.848, 17.817], [7.318, 10.055, 15.807], [8.258, 1.273, 19.31], [8.286, 7.854, 14.572], [4.78, 8.057, 20.082], [6.002, 2.216, 15.455], [1.548, 4.495, 13.752], [5.612, 7.262, 15.317], [9.518, 8.723, 12.291], [3.13, 0.204, 14.498], [9.293, 8.929, 16.759], [9.497, 2.722, 15.763], [2.242, 8.621, 15.511]]}, "structure_after_r2SCAN": {"cell_angstrom": [10.5, 10.5, 30.0], "elements": "O O Si O Si O O O O O Si Si O O O O O O O Si O O Si O O O O O Si O O O O Si O Si O Si O O Si O O O Si O O O Si O Si Si Si Si Si O O O O O O O O O Si Si Si Si O Si O Si Hf O O O Hf Hf O O O O O O Hf Hf O O O O O O O O O O O O O O O Hf Hf O O Hf Hf O O Hf Hf O O O Hf O O Hf Hf Hf O Hf O O O O O Hf O O Hf Hf O Hf O O O O Hf Hf O O Hf Hf Sr Mg O O O Mg Mg O O Mg Sr Sr O Mg O O O Mg O O Sr Sr Sr O", "tags": "000100110111100000111011001101010000010101100100101111111100111110000000112212212121222121111221222222112111122221221122112121122211211112121112111111111111111111111111", "positions_angstrom": [[3.497, 2.172, 6.445], [4.709, 10.22, 8.772], [0.591, 2.062, 8.807], [7.423, 2.513, 9.626], [2.102, 1.363, 6.455], [1.678, 7.81, 5.347], [0.454, 2.199, 10.41], [2.502, 6.164, 14.46], [9.574, 1.588, 8.463], [8.656, 0.226, 10.555], [6.919, 4.013, 9.91], [9.447, 5.233, 11.529], [5.058, 5.026, 13.048], [1.025, 2.388, 5.79], [9.637, 4.157, 6.538], [4.038, 8.484, 5.999], [7.383, 0.137, 8.414], [5.687, 0.768, 6.605], [4.781, 8.568, 10.806], [4.464, 4.808, 11.607], [10.108, 6.167, 10.411], [10.448, 8.305, 9.08], [4.557, 1.029, 9.755], [8.098, 4.592, 10.879], [1.365, 6.654, 7.728], [8.922, 6.267, 8.159], [8.156, 8.046, 10.062], [2.354, 7.873, 9.996], [2.509, 8.99, 6.105], [0.327, 7.472, 14.109], [2.26, 10.498, 5.58], [3.033, 3.972, 11.658], [4.19, 7.248, 8.376], [8.236, 1.189, 9.282], [9.948, 6.637, 5.812], [6.011, 10.142, 7.746], [7.526, 5.428, 6.118], [3.932, 7.486, 9.975], [5.747, 3.474, 6.52], [3.194, 1.486, 10.505], [4.978, 2.168, 7.06], [9.009, 6.138, 12.77], [0.122, 4.209, 12.06], [4.911, 2.234, 8.703], [9.001, 5.64, 6.667], [4.904, 9.7, 13.266], [5.216, 6.1, 6.48], [1.629, 1.094, 8.004], [0.106, 2.496, 11.992], [0.963, 3.523, 8.167], [1.56, 7.286, 15.204], [9.354, 7.183, 9.399], [5.476, 9.659, 11.797], [3.044, 2.335, 11.921], [9.405, 7.604, 13.392], [4.173, 6.077, 10.684], [5.593, 3.88, 10.828], [1.572, 2.02, 12.594], [6.573, 4.87, 8.573], [2.074, 9.091, 7.658], [7.034, 9.256, 12.049], [5.572, 0.597, 10.965], [9.316, 2.103, 12.801], [4.169, 2.004, 12.96], [8.39, 9.247, 11.171], [6.244, 4.941, 6.966], [4.938, 7.596, 7.008], [1.471, 7.997, 8.653], [6.199, 8.6, 7.28], [1.042, 6.544, 6.129], [1.518, 5.007, 5.845], [0.704, 3.779, 6.565], [9.82, 9.199, 20.275], [4.768, 2.904, 20.468], [6.353, 6.678, 22.637], [9.853, 4.155, 22.447], [6.36, 4.174, 20.361], [8.102, 5.562, 22.929], [8.098, 9.441, 24.383], [8.158, 10.572, 20.799], [6.353, 4.153, 22.446], [7.914, 2.944, 20.285], [2.852, 6.677, 22.639], [9.849, 5.293, 18.718], [4.602, 5.563, 22.929], [1.101, 0.315, 22.915], [8.105, 7.002, 24.449], [6.634, 5.038, 18.516], [9.852, 1.434, 22.629], [4.412, 10.398, 16.421], [7.868, 8.117, 20.134], [9.732, 10.449, 18.68], [4.618, 5.394, 20.796], [4.6, 9.442, 24.387], [4.602, 7.002, 24.452], [1.101, 5.01, 20.75], [6.349, 9.406, 22.434], [4.6, 4.188, 24.398], [9.852, 6.68, 22.627], [4.6, 1.747, 24.444], [9.852, 9.408, 22.432], [6.353, 8.152, 24.02], [6.376, 3.779, 16.728], [4.586, 10.587, 20.86], [2.852, 9.403, 22.433], [8.256, 6.561, 18.884], [9.708, 4.057, 20.302], [10.257, 2.554, 19.155], [7.702, 2.204, 17.371], [1.101, 5.563, 22.928], [9.852, 8.15, 24.014], [1.103, 4.189, 24.4], [1.102, 1.746, 24.446], [1.325, 0.729, 16.903], [2.852, 8.152, 24.02], [2.851, 1.429, 22.628], [7.708, 4.56, 15.46], [4.366, 1.404, 19.249], [9.852, 2.896, 24.027], [6.352, 2.895, 24.026], [2.533, 2.537, 19.227], [1.019, 1.061, 18.828], [8.101, 4.188, 24.402], [7.589, 7.304, 17.236], [2.85, 4.153, 22.444], [2.627, 8.06, 18.323], [2.716, 5.301, 18.616], [4.6, 0.313, 22.914], [1.097, 7.001, 24.45], [6.352, 1.43, 22.631], [6.174, 0.798, 16.669], [2.999, 4.244, 20.305], [8.102, 1.746, 24.448], [2.95, 8.984, 20.246], [1.001, 10.53, 20.693], [4.758, 4.879, 16.23], [1.203, 7.903, 20.43], [1.1, 9.441, 24.386], [1.163, 6.684, 18.692], [8.102, 0.316, 22.914], [8.089, 5.44, 20.775], [4.96, 2.478, 17.705], [6.352, 9.451, 20.344], [2.852, 2.895, 24.024], [6.529, 2.848, 13.192], [6.38, 8.936, 14.502], [0.923, 6.763, 16.608], [1.155, 3.521, 15.06], [2.908, 10.498, 18.905], [2.708, 9.64, 17.087], [7.34, 6.493, 15.475], [9.9, 7.839, 18.688], [6.216, 0.286, 18.785], [4.467, 5.976, 14.623], [2.766, 3.6, 16.786], [4.83, 6.905, 17.718], [7.384, 10.17, 15.663], [8.316, 1.41, 19.138], [8.267, 7.924, 14.45], [4.817, 8.21, 19.912], [5.985, 2.284, 15.323], [1.559, 4.642, 13.635], [5.607, 7.345, 15.22], [9.535, 8.728, 12.198], [3.106, 0.362, 14.45], [9.342, 9.03, 16.588], [9.54, 2.781, 15.62], [2.213, 8.738, 15.387]]}, "run_times": ["melt and quench of 2 cells with the learned potential PET-MAD, 64 runs (168 atoms): 3,238 to 5,884 s each on 4 vCPUs (AMD EPYC, Intel Xeon).", "r²SCAN relaxation, 128 runs (168 atoms): 125 to 979 s each on 16 vCPUs (AMD EPYC, Intel Xeon).", "HSE06 single point, 4 runs (168 atoms): 448 to 914 s each on 16 vCPUs (AMD EPYC, Intel Xeon)."]}